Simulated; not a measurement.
{"formula": "HfZrO4", "space_group": "P-1", "property": "vacancy", "of": {"defect": "O vacancy", "site": ["O", "2i", 0.0505, 0.7553, 0.9783], "charge": 0}, "method": {"name": "r²SCAN supercell, relaxed in a fixed cell", "program": "dft", "known_error": "In 25 pure metals the vacancy's energy was 0.3 eV from the measured one on average and up to 1.1 eV off, and O's in twelve oxides 0.8 eV and up to 1.9; no alloy or metallic compound was checked, and of magnetic compounds only two oxides, whose O vacancies were 0.3 and 0.9 eV too high."}, "notes": ["It is in a supercell of 96 atoms that repeats every 10.6 Å.", "In the compound the chemical potential of O is at most its element's, and wherever it is lower, the vacancy costs less by as much.", "Only the neutral defect was calculated, though in a crystal with a gap a charged one may cost less.", "An element's sites are numbered in the order in which the structure lists them.", "The values leave out spin–orbit coupling.", "The remaining notes are on the crystal's structure and ground state.", "The gap in r²SCAN is typically 20 to 30% too narrow, by our tests."], "values": {"formation_energy_with_its_atom_put_in_its_element_eV": 6.63, "the_same_with_no_atom_moved_eV": 6.7, "element_as": "O₂ molecules", "change_of_net_moment_muB": 0.0}, "structure": {"cell": {"a": 5.134, "b": 5.204, "c": 5.313, "alpha": 89.89, "beta": 80.57, "gamma": 89.85}, "sites": [["Hf", "2i", 0.223, 0.4588, 0.2084], ["Zr", "2i", 0.2246, 0.0427, 0.7095], ["O", "2i", 0.0505, 0.7553, 0.9783], ["O", "2i", 0.052, 0.7404, 0.4781], ["O", "2i", 0.429, 0.1673, 0.3436], ["O", "2i", 0.4319, 0.3343, 0.8448]], "relaxed_in": "r²SCAN", "starting_structure": "an ordered model of a disordered alloy, made by putting other elements into a structure from the Materials Project or the Crystallography Open Database and relaxing it with the learned potential PET-OMat"}, "ground_state": {"method": "r²SCAN", "program": "dft", "energy_above_hull_meV_per_atom": 0, "magnetic_order": "none"}, "notes_on_the_results": {"notes": ["Of the sites that DFT relaxed, the cheapest is O1.", "Relaxing moves the nearest atoms: 2 Zr by 0.01 Å inwards on average; 2 Hf by under 0.01 Å on average; 1 O by 0.02 Å inwards.", "The crystal's gap in r²SCAN is 4.31 eV, and the vacancy leaves 2.0 electrons in it, about 2.5 eV above the valence band.", "A learned potential (PET-OMat) gave DFT its first guesses, and looked for other minima only at other sites. Also relaxed: O2, at the same energy (its largest move is O's 0.08 Å and its highest filled level lies about 2.6 eV above the valence band); O3, 0.02 eV higher (its largest move is O's 0.10 Å and its highest filled level lies about 3.0 eV above the valence band); O4, 0.12 eV higher (its largest move is O's 0.09 Å and its highest filled level lies about 3.0 eV above the valence band)."]}, "run_times": {"this_property": ["The learned potential PET-OMat, relaxations of a supercell with a vacancy (95 atoms, 4 defect positions): 2.2 min on 16 vCPUs (Intel Xeon).", "r²SCAN relaxation in a fixed cell, 5 runs (8 k-points): from 48 s (96 atoms, 4 steps) to 1.7 min (95 atoms, 8 steps) on 16 vCPUs (AMD EPYC), summing to 6.7 min.", "r²SCAN single point, 16 runs (95 atoms): from 33 s (8 k-points) to 98 s (18 k-points) on 16 vCPUs (AMD EPYC), summing to 19 min.", "r²SCAN single point, 2 runs (12 atoms): 8 s (64 k-points) and 12 s (144 k-points) on 4 vCPUs (AMD EPYC).", "Together these used 7.4 vCPU-hours.", "Its runs, timed or not, include those on the perfect crystal, but not any shared ones behind its element's energy."]}}